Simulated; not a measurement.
{"formula": "La2CoP", "space_group": "Amm2", "property": "magnetic ground state among collinear orders", "method": {"name": "r²SCAN", "program": "dft", "known_error": "On metals of V to Ni other than oxides and halides in our tests, it told rightly whether a magnet has a net moment or is an antiferromagnet in 82 of 96, made strong magnets' net moments 14% too large on average, and gave moments to 13 of 22 that have no magnetic order. Its competing phases and elements may have used any of our builds. Put on one zero, their energies agreed within 0.13 meV per atom in nine of ten, but about one magnetic run in fifty ended in another state."}, "notes": ["The moments are spins alone, and a site's is that within a sphere whose radius is about 0.4 of its atom's shortest bond.", "A label such as La1 counts that element's sites, in the structure's order.", "Moments that are too large can reverse the polarisation's sign, as they do in iron.", "r²SCAN puts the magnetic metals Cr, Fe and Co too low in energy beside many of their compounds, so one that has been made can seem unstable, most of all where that element is among its competing phases.", "In our tests r²SCAN made most magnetic metals' net moments too large, a few by over half. A weak moment can be several times too large, and even a large one may not be real."], "caution": "Some of these results are doubtful; see the notes after them.", "structure": {"cell": {"a": 4.1, "b": 4.193, "c": 11.263}, "sites": [["La", "2a", 0, 0, 0], ["La", "2b", 0.5, 0, 0.2749], ["Co", "2a", 0, 0, 0.6996], ["P", "2b", 0.5, 0, 0.5717]], "relaxed_in": "r²SCAN", "starting_structure": "a calculated one from the Alexandria database"}, "values": {"magnetic_order": "ferrimagnetic", "kind_of_order_is_decided_in_this_method": true, "net_moment_μB_per_formula_unit": 0.24, "magnetisation_T": 0.029, "site_moments_μB": {"La1": -0.19, "La2": -0.25, "Co": 1.48}, "spin_polarisation_at_fermi_level_percent": -40, "list_of_orders": [{"order": "parallel spins on Co", "energy_meV_per_magnetic_atom": 0}, {"order": "spins opposed in none of the Co–Co pairs at 4.09 Å, none at 4.20 Å and all at 6.01 Å", "energy_meV_per_magnetic_atom": 9.5}, {"order": "spins opposed in none of the Co–Co pairs at 4.09 Å, half at 4.20 Å and 1/4 at 6.01 Å", "energy_meV_per_magnetic_atom": 15.1}, {"order": "spins opposed in none of the Co–Co pairs at 4.09 Å, all at 4.20 Å and half at 6.01 Å", "energy_meV_per_magnetic_atom": 28}, {"order": "spins opposed in all of the Co–Co pairs at 4.09 Å, none at 4.20 Å and all at 6.01 Å", "energy_meV_per_magnetic_atom": 79}]}, "ground_state": {"method": "r²SCAN", "program": "dft", "energy_above_hull_meV_per_atom": 154}, "notes_on_the_results": {"notes": ["By their coarse meshes of k-points, the list's energies can be several meV off.", "The polarisation is averaged over about 0.1 eV, and is negative since it favours the minority spin.", "The sites' moments are largely cancelled by an opposed spin that is spread over the other atoms and between them.", "This is the lowest state found from eight collinear starts. The list's distances and energies, per Co, are from rougher runs with fewer k-points, on the structure relaxed from parallel spins. With the two compared states relaxed and with the full k-points, the best other state whose large spins aren't parallel lies 9.4 meV per Co higher. The list leaves out further states, from +93 up."]}}